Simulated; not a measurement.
{"formula": "La3Ni2Ru", "space_group": "P4/mmm", "property": "plasma frequency and Fermi velocity", "method": {"name": "r²SCAN", "program": "Our DFT code and BoltzTraP2 26.3.1", "known_error": "In our tests on 28 metals, its plasma frequencies missed the measured ones by 13% in the median and were mostly too high, most of all in the magnets Fe and FeSn, at 1.7 and 2.6 times the measured."}, "notes": ["BoltzTraP2 interpolated the bands from 945 irreducible k-points. The sums over the Fermi surface are at 300 K, without spin–orbit coupling. The plasma frequency is Drude's, unscreened. All electrons are taken to have one mean free path λ, which isn't calculated. Correlations that make electrons heavier are left out."], "structure": {"cell": {"a": 3.514, "c": 10.755}, "sites": [["La", "1a", 0, 0, 0], ["La", "2g", 0, 0, 0.3338], ["Ni", "2h", 0.5, 0.5, 0.1593], ["Ru", "1d", 0.5, 0.5, 0.5]], "relaxed_in": "r²SCAN", "starting_structure": "a calculated one from the Alexandria database"}, "values": {"plasma_frequency_eV": 3.85, "rms_fermi_velocity_1e5_m_per_s": 4.92, "resistivity_times_mean_free_path_1e-16_ohm_m2": 17.2, "lowest_plasma_frequency_eV": 3.65, "highest_plasma_frequency_eV": 4.21, "resistivity_times_mean_free_path_along_best_axis_1e-16_ohm_m2": 16.1, "resistivity_times_mean_free_path_along_worst_axis_1e-16_ohm_m2": 17.8}, "ground_state": {"method": "r²SCAN", "program": "our DFT code", "energy_above_hull_meV_per_atom": 123, "magnetic_order": "none"}, "repeats": [{"of": "a sum over the Fermi surface", "report": ["Fermi surface at 300 K, on the structure that our DFT code relaxed, by BoltzTraP2 on VASP's bands in r²SCAN without spin–orbit coupling.", "The plasma frequency is 3.64 eV in the ab plane and 4.23 along c, with a root mean square of 3.85. The root-mean-square velocity is 4.91 × 10⁵ m/s. On its own k-mesh and at 300 K, this sum has 0.52 states per eV and atom at the Fermi level.", "With one mean free path for all electrons, the resistivity times that path is 17.8 × 10⁻¹⁶ Ω m² in the ab plane and 16.0 along c, with a harmonic mean of 17.2.", "Each run chooses its own uniform k-mesh, which here has 11,664 points, so part of any difference from another run may be the mesh's."], "run_times": {"this_calculation": ["BoltzTraP2, band interpolation and Boltzmann transport, 4 runs (6 atoms, 5 bands): from 5 s (371 irreducible k-points) to 12 s (945 irreducible k-points) on 4 vCPUs, summing to 35 s."]}}], "notes_on_the_results": {"notes": ["The plasma frequency is 3.65 eV in the ab plane and 4.21 along c, with a root mean square of 3.85. On their own k-mesh, these sums have 0.52 states per eV and atom at the Fermi level.", "The resistivity times λ is 17.8 × 10⁻¹⁶ Ω m² in the ab plane and 16.1 along c, with a harmonic mean of 17.2."]}, "run_times": {"this_property": ["Our DFT code, r²SCAN single point with band energies, 2 runs (6 atoms, 324 k-points): 24 s (bands at 162 k-points) and 27 s (bands at 72 k-points) on 4 vCPUs (Intel Xeon).", "Our DFT code, r²SCAN single point with band energies, 5 runs (6 atoms, 324 k-points): from 11 s (bands at 320 k-points) to 17 s (bands at 945 k-points) on 16 vCPUs (Intel Xeon), summing to 67 s.", "BoltzTraP2, band interpolation and Boltzmann transport, 4 runs (6 atoms, 5 bands): from 5 s (72 irreducible k-points) to 11 s (945 irreducible k-points) on 4 vCPUs (Intel Xeon), summing to 30 s.", "Together these used 23 vCPU-minutes."]}}